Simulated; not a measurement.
{"formula": "LaYS3", "space_group": "Pnma", "property": "lattice thermal conductivity", "of": {"temperature_K": 300}, "method": {"name": "the phonons' Boltzmann equation with three-phonon, four-phonon and isotope scattering, and wave-like tunnelling between branches, on forces from r²SCAN", "program": "The DFT code, phono3py 4.13 and FourPhonon 1.3, with our own scripts for the force constants", "known_error": "In our test of r²SCAN near 300 K on 44 crystals that are bonded in three dimensions, it lay typically 13% above single crystals' measured values and 50% above polycrystals', and one in ten was off by a factor of 2."}, "notes": ["The crystal is taken as perfectly ordered, and any mixing of its elements on one kind of site, as in a solid solution, would usually lower the conductivity, and greatly if their masses differ widely.", "The conductivity is a mean over directions, for the perfect lattice as it is at 0 K, whether or not that survives to this temperature.", "The force constants were fitted to the forces in 70 randomly displaced supercells, with Born charges found by perturbation theory with r²SCAN.", "The strongest bonds set the cubic forces' share, which says little of a loosely held atom.", "The carriers' medians are weighted by the heat that each mode carries, and that of the free path needn't be the product of the other two. These medians follow whichever modes still carry the heat, so more scattering can raise them.", "The carriers' speed along a direction is only its part that way, and the figures that name no direction are of the mean.", "Branches are counted from the lowest at each wavevector.", "The phonons' mesh has 315 wavevectors, and a listed mode's share of the heat is that of all its equivalent wavevectors together. The modes nearest Γ also stand for the longer waves that the mesh misses, so their shares, and those of the lowest frequencies, depend on the mesh.", "Tunnelling between branches is in the conductivity, and is left out of the shares of the heat and of the medians.", "An element's sites are numbered in the order in which the structure lists them.", "Wavevectors q are in the reciprocal axes of the conventional cell.", "The remaining notes are on the crystal's structure and ground state.", "The gap in r²SCAN is typically 20 to 30% too narrow, by our tests."], "caution": "The crystal's structure or ground state is in some doubt; see the notes after the results.", "structure": {"cell": {"a": 7.493, "b": 4.056, "c": 15.453}, "sites": [["La", "4c", 0.1425, 0.25, 0.1999], ["Y", "4c", 0.2716, 0.25, 0.9565], ["S", "4c", 0.0127, 0.25, 0.3961], ["S", "4c", 0.1517, 0.25, 0.7851], ["S", "4c", 0.372, 0.25, 0.5599]], "relaxed_in": "r²SCAN", "starting_structure": "a calculated one from the Alexandria database"}, "values": {"conductivity_W_per_m_K": 2.6, "conductivity_by_axis_W_per_m_K": {"a": 2.1, "b": 4.0, "c": 1.6}, "isotopically_pure_conductivity_W_per_m_K": 2.6, "conductivity_in_100_nm_grains_W_per_m_K": 1.9, "conductivity_by_axis_within_one_100_nm_grain_W_per_m_K": {"a": 1.6, "b": 3.0, "c": 1.2}, "frequency_below_which_heat_is_carried_in_100_nm_grains_cm-1": {"50%": 71, "90%": 154}, "percent_of_heat_by_the_lowest_three_branches_in_100_nm_grains": 39, "lattice_thermal_diffusivity_mm2_per_s": 1.6, "isochoric_heat_capacity_MJ_per_m3_K": 1.64, "heat_carriers": {"median_free_path_nm": 21, "median_speed_km_per_s": 2.7, "median_lifetime_ps": 7.4, "percent_of_heat_capacity_that_carries_half_the_heat": 0.87}, "heat_carriers_along_the_best_direction": {"median_speed_km_per_s": 2.3, "median_lifetime_ps": 5.3, "percent_of_heat_capacity_that_carries_half_the_heat": 0.71}, "heat_carriers_along_the_worst_direction": {"median_speed_km_per_s": 2.1, "median_lifetime_ps": 9.7, "percent_of_heat_capacity_that_carries_half_the_heat": 0.25}, "frequency_below_which_heat_is_carried_cm-1": {"50%": 54, "90%": 141}, "percent_of_heat_by_frequency_cm-1": {"0 to 20": 5, "20 to 40": 29, "40 to 60": 21, "60 to 80": 13, "80 to 100": 8, "100 to 120": 8, "120 to 140": 6, "140 to 160": 4, "160 to 180": 2, "over 180": 5}, "percent_of_heat_by_branch": {"1": 14, "2": 19, "3": 16, "4": 5, "5": 10, "6": 1, "7 to 60": 34}, "modes_that_carry_the_most_heat": [{"branch": 3, "at": "q = (0, 1/15, 0)", "equivalent_wavevectors": 2, "frequency_cm-1": 32, "speed_km_per_s": 5.8, "lifetime_ps": 54, "percent_of_heat": 6.2}, {"branch": 5, "at": "q = (1/7, 1/15, 1/3)", "equivalent_wavevectors": 8, "frequency_cm-1": 59, "speed_km_per_s": 4.8, "lifetime_ps": 9.2, "percent_of_heat": 3.0}, {"branch": 3, "at": "q = (1/7, 1/15, 0)", "equivalent_wavevectors": 4, "frequency_cm-1": 46, "speed_km_per_s": 5.4, "lifetime_ps": 14, "percent_of_heat": 2.8}, {"branch": 2, "at": "q = (0, 1/15, 0)", "equivalent_wavevectors": 2, "frequency_cm-1": 18, "speed_km_per_s": 3.3, "lifetime_ps": 61, "percent_of_heat": 2.3}, {"branch": 5, "at": "q = (1/7, 0, 1/3)", "equivalent_wavevectors": 4, "frequency_cm-1": 50, "speed_km_per_s": 4.5, "lifetime_ps": 13, "percent_of_heat": 2.2}, {"branch": 2, "at": "q = (1/7, 0, 0)", "equivalent_wavevectors": 2, "frequency_cm-1": 21, "speed_km_per_s": 3.3, "lifetime_ps": 43, "percent_of_heat": 2.0}, {"branch": 1, "at": "q = (0, 1/15, 0)", "equivalent_wavevectors": 2, "frequency_cm-1": 16, "speed_km_per_s": 3.0, "lifetime_ps": 62, "percent_of_heat": 1.9}, {"branch": 2, "at": "q = (0, 0, 1/3)", "equivalent_wavevectors": 2, "frequency_cm-1": 22, "speed_km_per_s": 3.0, "lifetime_ps": 40, "percent_of_heat": 1.9}], "heat_capacity_weighted_anharmonic_linewidth_percent_of_frequency": 2.2, "cubic_forces_at_classical_thermal_displacements_percent_of_harmonic": 15, "four_phonon_percent_of_heat_carrying_phonons_scattering": 5, "tunnelling_percent_of_conductivity": 8}, "ground_state": {"method": "r²SCAN", "program": "dft", "energy_above_hull_meV_per_atom": 8, "magnetic_order": "none"}, "notes_on_the_results": {"notes": ["The conductivity would be 5% higher without four-phonon scattering, and unchanged in the relaxation-time approximation.", "Our own correction for the longest sound waves, which phono3py's mesh samples poorly, gives 13% of the conductivity.", "The grains' walls are taken to scatter every phonon. The conductivity in grains includes 0.21 W/(m K) of tunnelling, which was calculated again with the walls' scattering added to the modes' widths. The values by axis within one grain include tunnelling.", "Tunnelling isn't calculated again for the mean values without four-phonon scattering and with one isotope of each element, but is held at 0.21 W/(m K).", "By the fitted force constants, the lowest optical mode at Γ is 52 cm⁻¹, moving the atoms mostly along a, with 80% of its kinetic energy on La and 14% on S (11% on S2); and the lowest mode of the waves that double the cell, at q = (0, 0, 1/2), is 31 cm⁻¹, moving the atoms mostly along a, with 49% of its kinetic energy on La, 26% on S and 25% on Y. Under 40 cm⁻¹ the fit can be off by tens of cm⁻¹, and can hide a weak instability. A mode can be low because its atoms are heavy, so these shares needn't show which atom is held most loosely.", "A separate calculation of its harmonic spectrum, by frozen waves, found no imaginary mode at its own wavevectors.", "The remaining notes are on the crystal's structure and ground state.", "The crystal lies 8 meV per atom above another structure of this formula, one from the Materials Project in space group P2_1/m."]}, "run_times": {"this_property": ["Drawing of randomly displaced supercells: 2 s on 4 vCPUs (AMD EPYC).", "r²SCAN single point, 74 runs: from 7 s (60 atoms, 4 k-points) to 43 s (100 atoms, 2×2×2 k-mesh) on 16 vCPUs (AMD EPYC), summing to 24 min.", "r²SCAN DFPT permittivity and Born charges with their ground state (20 atoms, 60 k-points, further k-points of its own for the field's response): 62 s on 16 vCPUs (AMD EPYC).", "phono3py and FourPhonon, phonon Boltzmann transport with three-phonon scattering and randomly sampled four-phonon processes, after a fit of force constants to given forces (20 atoms, 315 three-phonon q-points): 3.0 min on 16 vCPUs (AMD EPYC).", "Together these used 7.6 vCPU-hours."]}}